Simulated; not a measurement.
{"formula": "C13H18N8", "space_group": "P-1", "property": "refractive index and optical absorption", "method": {"name": "r²SCAN+rVV10 by independent particles, moved to HSE06's gap, without excitons, local fields, phonons or spin–orbit coupling", "program": "dft", "known_error": "In our tests on three crystals of molecules or rare-gas atoms the refractive index was 6 to 9% too high, partly because their relaxed cells are denser than the measured ones."}, "notes": ["Local fields, which are strong in a molecule or a molecular ion, would lower the index most along its bonds, and can halve the birefringence.", "The onsets rest on HSE06's gap, which is too narrow in such crystals, and leave out excitons, which lower a real edge and so take back much of that error, or reverse it. In our two tests, that gap lay 0.3 and 0.4 eV above the measured edge of absorption.", "Coordinates of k are in the reciprocal axes of the conventional cell.", "The remaining notes are on the crystal's structure and ground state.", "In a crystal of molecules, the gap in r²SCAN+rVV10 was typically 35 to 45% narrower than by G₀W₀ in our tests."], "structure": {"cell": {"a": 8.113, "b": 9.352, "c": 9.512, "alpha": 94.07, "beta": 104.75, "gamma": 105.96}, "sites": [["C", "2i", 0.0249, 0.4869, 0.2199], ["C", "2i", 0.1338, 0.9761, 0.7473], ["C", "2i", 0.2048, 0.946, 0.1361], ["C", "2i", 0.2152, 0.4581, 0.9121], ["C", "2i", 0.2239, 0.5351, 0.2935], ["C", "2i", 0.2443, 0.4421, 0.5358], ["C", "2i", 0.2465, 0.6848, 0.8352], ["C", "2i", 0.2496, 0.8574, 0.563], ["C", "2i", 0.2896, 0.9284, 0.7223], ["C", "2i", 0.3011, 0.3283, 0.5939], ["C", "2i", 0.3442, 0.3282, 0.3812], ["C", "2i", 0.3997, 0.0133, 0.1649], ["C", "2i", 0.4646, 0.0597, 0.7656], ["H", "2i", 0.0106, 0.8827, 0.7154], ["H", "2i", 0.1154, 0.0641, 0.6806], ["H", "2i", 0.1284, 0.7612, 0.5319], ["H", "2i", 0.1336, 0.0247, 0.0951], ["H", "2i", 0.163, 0.0221, 0.8625], ["H", "2i", 0.155, 0.8416, 0.0578], ["H", "2i", 0.1736, 0.9145, 0.237], ["H", "2i", 0.1874, 0.5222, 0.5763], ["H", "2i", 0.2019, 0.2571, 0.9781], ["H", "2i", 0.2294, 0.9421, 0.4925], ["H", "2i", 0.2675, 0.6521, 0.3457], ["H", "2i", 0.2939, 0.5297, 0.2101], ["H", "2i", 0.3031, 0.2957, 0.7007], ["H", "2i", 0.3631, 0.8232, 0.5473], ["H", "2i", 0.3801, 0.3038, 0.2823], ["H", "2i", 0.4202, 0.3769, 0.0221], ["H", "2i", 0.4639, 0.1481, 0.8479], ["H", "2i", 0.4894, 0.1115, 0.6706], ["N", "2i", 0.0365, 0.4114, 0.8483], ["N", "2i", 0.0695, 0.6499, 0.7692], ["N", "2i", 0.2747, 0.4419, 0.4005], ["N", "2i", 0.2851, 0.3603, 0.9829], ["N", "2i", 0.3266, 0.5935, 0.9093], ["N", "2i", 0.3475, 0.8231, 0.824], ["N", "2i", 0.3633, 0.2573, 0.4964], ["N", "2i", 0.4673, 0.1424, 0.1301]], "relaxed_in": "r²SCAN+rVV10", "starting_structure": "a measured one from the Crystallography Open Database"}, "values": {"refractive_index_at_long_wavelengths": 1.74, "electronic_permittivity": 3.04, "refractive_index_at_589_nm": 1.78, "refractive_index_at_589_nm_by_polarisation": {"at 27° from c": 1.62, "at 23° from a": 1.77, "at 28° from b": 1.94}, "birefringence_at_long_wavelengths": 0.272, "birefringence_at_589_nm": 0.319, "abbe_number": 25, "onset_of_direct_absorption_at_1_per_μm_eV": 4.16, "onset_above_band_gap_eV": 0.11, "onset_of_direct_absorption_at_10_per_μm_eV": 4.3, "direct_absorption_at_589_nm_per_μm": 0, "efficiency_of_an_ideal_solar_cell_0.5_μm_thick_by_direct_absorption_percent": 0.0}, "ground_state": {"method": "r²SCAN+rVV10", "program": "dft", "energy_above_hull_meV_per_atom": 164, "magnetic_order": "none"}, "notes_on_the_results": {"notes": ["Every transition is moved up by 0.85 eV, which makes the least direct gap 4.15 eV, as in HSE06. The band gap in HSE06 is 4.05 eV, and without phonons nothing is absorbed between the two.", "The transition across r²SCAN+rVV10's least direct gap, at the zone-boundary point k = (0, 0.5, −0.5), is forbidden or nearly so: its Kane energy 2|p|²/m is under 0.01 eV. The first transition at that point whose mean Kane energy is 1 eV or more lies 0.23 eV higher.", "Some polarisation reaches 1 per μm at 4.15 eV, and at 5.24 eV all of them do, a spread of 1.09 eV. The first polarisation lies at 35° from b and the last at 29° from c, 84° apart.", "Up to 11 eV, the mean ε₂, smoothed by 0.1 eV, has 5 peaks, of which the lowest in energy and the most prominent are 2.6 at 4.5 eV, 3.0 at 6.2 eV, 1.9 at 7.7 eV and 1.7 at 8.3 eV."]}, "run_times": {"this_property": ["HSE06 single point with band energies (78 atoms, 12 k-points, bands at 6 k-points): 34 s on 32 vCPUs (Intel Xeon).", "r²SCAN+rVV10 single point with independent-particle optics (78 atoms, 36 k-points, 282 bands, k·p interpolation between the k-points): 51 s on 16 vCPUs (AMD EPYC).", "r²SCAN+rVV10 single point with independent-particle optics (78 atoms, 36 k-points, 1 k-point for the optics, 105 empty bands): 33 s on 16 vCPUs (AMD EPYC).", "Together these used 41 vCPU-minutes."]}}